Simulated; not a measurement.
{"formula": "FeGaSbO6", "space_group": "C2/c", "property": "band gap and magnetic moments under pressure", "method": {"name": "r²SCAN+U (U = 2.5 eV on Fe), from cells of slightly less and more volume with the shape and atoms relaxed, at 0 K", "program": "dft", "known_error": "In our tests of r²SCAN on nine mostly stiff crystals without moments, the gap's dE/d ln V was on average 1.0 eV from the measured one and its dE/dP 7 meV per GPa, though a soft crystal's error per GPa can be many times that, and those tests say nothing of a magnet's slopes."}, "notes": ["The slopes leave out spin–orbit coupling, which can change them.", "The remaining notes are on the crystal's structure and ground state.", "In our tests on oxides, the gap in r²SCAN with a U missed measured ones by 0.5 eV on average, and was about as often too wide as too narrow.", "r²SCAN+U can choose the wrong magnetic order, or give one to a crystal that really has none."], "caution": "Some of these results are doubtful; see the notes after them.", "structure": {"cell": {"a": 5.164, "b": 8.762, "c": 8.552, "beta": 94.08}, "sites": [["Fe", "4a", 0, 0, 0], ["Ga", "4e", 0, 0.3281, 0.25], ["Sb", "4e", 0, 0.672, 0.25], ["O", "8f", 0.1356, 0.4998, 0.1171], ["O", "8f", 0.1625, 0.1663, 0.1312], ["O", "8f", 0.1655, 0.1657, 0.6324]], "relaxed_in": "r²SCAN+U (U = 2.5 eV on Fe)", "starting_structure": "a calculated one from the Alexandria database"}, "values": {"gap_slope_with_pressure_meV_per_GPa": -14.1, "gap_slope_with_log_volume_eV": 2.5, "least_direct_gap_slope_with_log_volume_eV": null, "log_moment_slope_with_log_volume": 0.08, "hydrostatic_bulk_modulus_GPa": 177}, "ground_state": {"method": "r²SCAN+U", "program": "dft", "energy_above_hull_meV_per_atom": 178, "band_gap_eV": 0.54, "band_gap_with_spin_orbit_eV": 0.54, "magnetic_order": "ferrimagnetic"}, "notes_on_the_results": {"notes": ["With 2% less and more volume (steps of 0.02 in ln V), and the shape and atoms relaxed, in the same magnetic order, the pressure changes by +3.70 and −3.37 GPa, which is a bulk modulus of 177 GPa. Each 1% of volume changes a by 0.26%, b by 0.20% and c by 0.55%, and the angles too.", "The r²SCAN+U gap changes by −55 meV when squeezed and by +45 meV when stretched, so dE/d ln V is 2.50 eV and dE/dP is −14.1 meV per GPa.", "The least direct gap changes by −27 meV when squeezed and by +14 meV when stretched. Those make no single slope. The squeezed side alone gives a dE/d ln V of 1.35 eV and the stretched side 0.71, and neither counts as a result.", "The integral of the spin density's size, which is 0.64 μB per atom, changes by −0.17% when squeezed and by +0.15% when stretched, so d ln m/d ln V is 0.08. The net moment doesn't change.", "The remaining notes are on the crystal's structure and ground state.", "The crystal's relaxation began in space group P-31c with 18 atoms in the primitive cell, and didn't keep that symmetry."]}, "run_times": {"this_property": ["r²SCAN+U relaxation in a fixed cell, 9 runs (36 atoms, 108 k-points, spin-polarised): from 52 s (2 steps) to 3.1 min (5 steps) on 16 vCPUs, summing to 18 min.", "r²SCAN+U single point, 3 runs (18 atoms, spin-polarised): from 20 s to 37 s (both of those: 196 k-points) on 16 vCPUs, summing to 78 s.", "r²SCAN+U single point with band energies, 3 runs (18 atoms, spin-polarised): from 22 s (196 k-points, bands at 91 k-points) to 43 s (224 k-points, bands at 89 k-points) on 16 vCPUs, summing to 87 s.", "Together these used 5.7 vCPU-hours."]}}